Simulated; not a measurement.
{"formula": "LiTlTiO3", "space_group": "Cmcm", "property": "electric field gradients and quadrupole couplings", "method": {"name": "r²SCAN", "program": "dft", "known_error": "In our tests on 74 crystals, 83 quadrupole couplings of various elements lay typically 10% from the measured ones, and within 25% four times in five, though small ones can be far off."}, "notes": ["The gradients are for atoms at rest. Vzz is the tensor's principal value of largest size. A coupling is the size of eQVzz/h, for the isotope's tabulated quadrupole moment Q (Stone, IAEA, INDC(NDS)-0833, 2021). A site's number counts its element's sites in the structure's order.", "Spin–orbit coupling is left out, which can move the gradients at and beside Tl. In our tests it moved some heavy elements' by next to nothing, and Bi's in Bi₂Se₃ by over half.", "We haven't compared a gradient at Tl with measurement, so the known error doesn't cover it.", "The remaining notes are on the crystal's structure and ground state.", "The gap in r²SCAN is typically 20 to 30% too narrow, by our tests."], "caution": "Some of these results are doubtful; see the notes after them.", "values": {"sites": {"Li": {"Vzz_1e21_V_per_m2": 0.052, "asymmetry": 0.36, "isotope": "7Li", "quadrupole_coupling_size_MHz": 0.05, "highest_NQR_line_MHz": 0.026}, "Tl": {"Vzz_1e21_V_per_m2": 13.4, "asymmetry": 0.03}, "Ti": {"Vzz_1e21_V_per_m2": 2.14, "asymmetry": 0.57, "Vzz_axis": "along b (towards a neighbouring O)", "isotope": "49Ti", "quadrupole_coupling_size_MHz": 12.8, "highest_NQR_line_MHz": 2.65}, "O1": {"Vzz_1e21_V_per_m2": -0.37, "asymmetry": 0.17, "isotope": "17O", "quadrupole_coupling_size_MHz": 0.227, "highest_NQR_line_MHz": 0.068}, "O2": {"Vzz_1e21_V_per_m2": 0.37, "asymmetry": 0.97, "isotope": "17O", "quadrupole_coupling_size_MHz": 0.228, "highest_NQR_line_MHz": 0.061}}}, "structure": {"cell": {"a": 5.576, "b": 10.328, "c": 5.464}, "sites": [["Li", "4c", 0, 0.0698, 0.25], ["Tl", "4c", 0, 0.7666, 0.25], ["Ti", "4c", 0, 0.4456, 0.25], ["O", "4c", 0, 0.2743, 0.25], ["O", "8e", 0.2709, 0, 0]], "relaxed_in": "r²SCAN", "starting_structure": "a calculated one from the Alexandria database"}, "ground_state": {"method": "r²SCAN", "program": "dft", "energy_above_hull_meV_per_atom": 67, "magnetic_order": "none"}, "notes_on_the_results": {"notes": ["Where the asymmetry is near 1, Vzz's sign and axis say little."]}, "run_times": {"this_property": ["r²SCAN single point with electric field gradients (12 atoms, 256 k-points): 17 s on 4 vCPUs (Intel Xeon)."]}}